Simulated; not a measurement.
{"film": "amorphous In–Ga–Zn oxide (In:Ga:Zn = 1:1:2)", "defect": "one H in an oxygen vacancy", "method": "Plane-wave PAW DFT in VASP 6.6.1, with the potentials In_d, Ga_d_GW, Zn, O and H, at 450 eV, in a periodic amorphous cell of about 72 metal atoms, made self-consistent at the one k-point (¼, ¼, ¼). Each run begins with a rough one in PBEsol, which in a charged cell gives a BRMIX warning, as it starts from neutral atoms. Every run is a single point at a structure that r²SCAN relaxed in our DFT code, in a cell that a learned potential had quenched. A defect's structure is a minimum from a search about one site. It needn't be the lowest there, nor its charge the stable one. The cell has one defect for about 100 O, and a uniform background cancels any charge. Its O are matched to the perfect film's by the least movement, which also names any vacant site, and a distance from the defect is from the nearest of that site and its H. r²SCAN and LAK are meta-GGAs, and HSE06 is a screened hybrid. A quadrupole coupling, as NMR sees it, is C_Q = eQV_zz/h, where V_zz is the largest principal value in size of the electric field gradient at the nucleus, with the atoms at rest and no spin. η is that tensor's asymmetry, from 0 to 1, and near 1 the sign of C_Q means little. Q is 2.85783 for ²H, −25.58 for ¹⁷O, 772 for ¹¹⁵In, 107 for ⁷¹Ga and 122 for ⁶⁷Zn, in mb (Pyykkö, Mol. Phys. 116, 1328, 2018), the last good to 8%. The cores are frozen, so their polarisation is left out. The atoms described are any H, any hydroxyl's O, the nearest metal to any H on metal and, where electrons are trapped, the nearby metal or pair of metals whose spheres gain most s electrons in r²SCAN. Beside an H, those must also match the metals that hold the electrons in our DFT code. If that leaves no O or no metal, the most changed one is added, which is that within 4 Å whose 1s level the defect moves most, up or down. In, Ga and Zn count as bonded to O within 2.65, 2.35 and 2.5 Å, and to H within 2.45, 2.2 and 2.25, and H to O within 1.3.", "film's_making": "The film is modelled by 8 cubic, periodic and stoichiometric cells of 162 atoms, with no surface and no hydrogen of their own. A learned potential cooled each from a melt, at 30 K/ps from 1,900 to 700 K, at no pressure. Most compositions were cooled more slowly, but those like this one then tend to crystallise. r²SCAN relaxed the cells to zero pressure, though a cube keeps a shear stress of about 1 GPa, and aged them: it put a vacancy (neutral, and +2) or a proton at each O, or a hydride beside each metal atom, relaxed, undid that and relaxed again, and kept any form that was over 0.04 eV lower with no O–O or metal–metal bond. A wider search can still find lower ones. A sputtered or ALD film isn't made so, and its structure may differ.", "known_errors": "Against PySCF's r²SCAN with all electrons in 11 small molecules, the gradients at In, Ga and Zn were on average 10 to 12% too small with the usual potentials, and 2 to 4% with semicore ones, which free the next s and p shells. With either they were about 4% too small at O, and 3% too large at H. In four cells of amorphous InGaZnO₄, semicore potentials raised In's by 10%, Ga's by 9% and Zn's by 4%. No value here is corrected for that. In five defects' cells with the usual potentials, a cutoff of 600 eV or four k-points moved an element's in r²SCAN by under 1% on average. No larger cell was tried, and no second code has repeated a film.", "lab_check": "Against seven measured couplings of Zn, Ga and O in crystalline oxides and hydroxides, r²SCAN's median miss was 20%, which misses our bar of 15%, LAK's 20% and HSE06's 18%. r²SCAN's were 20 to 26% too small at three Ga, 43% at the one Zn, and up to 17% too large at three O. With semicore potentials, which we tried afterwards, its median miss was 18%. We found none at In or H, or in a film.", "series": "Quadrupole couplings: single H atoms in oxygen vacancies in amorphous In–Ga–Zn oxide (In:Ga:Zn = 1:1:2)", "cell": {"name": "cell 5, site 159", "atoms_with_no_defect": "In18 Ga18 Zn36 O90", "side_Å": 12.83, "film's_density_g/cm³": 5.67}, "charge": "+1", "hydrogen_is": "H on metal", "metals_about_the_vacant_site_in_the_perfect_film": "Ga2Zn", "atoms_within_4_Å_of_the_defect_or_described_below,_by_their_numbers_in_this_cell,_xyz_in_Å": "the vacant site: -0.18 0.20 0.16; H 161: 0.00 0.00 0.00; Ga 27: 1.23 0.02 1.06; Zn 63: -0.24 -1.41 -1.20; Ga 21: -2.03 1.08 1.44; O 119: -2.27 -0.65 1.69; O 109: 2.10 -1.58 0.81; O 147: -0.01 2.93 -0.58; O 122: 0.90 0.31 2.86; O 110: 2.52 1.35 1.01; O 98: -1.92 -1.15 -2.08; O 137: -0.31 -3.05 -0.12; O 136: -2.70 1.97 0.03; O 134: 2.17 1.19 -2.00; O 76: 1.17 -1.46 -2.58; Zn 45: 0.67 2.46 -2.34; Ga 29: 1.07 -3.07 1.20; O 158: -1.46 2.09 2.82; Zn 39: -2.03 0.57 -2.94; Ga 26: 3.38 1.50 -0.62; Zn 68: -1.77 3.74 -0.34; O 95: 0.18 -2.79 2.79; Ga 33: 2.30 -0.15 -3.25", "nuclei": [{"nucleus": "²H of atom 161", "is": "an H on metal", "neighbours_(and_how_many_O_each_metal_has)": "Ga at 1.62 Å (3 O), Zn at 1.87 Å (3 O); nearest O at 2.76 and 2.91 Å", "C_Q_MHz": {"r²SCAN": 0.064, "LAK": 0.067, "HSE06": 0.066}, "η": {"r²SCAN": 0.37, "LAK": 0.36, "HSE06": 0.38}}, {"nucleus": "¹⁷O of atom 119", "is": "the most changed O within 4 Å", "neighbours_(and_how_many_O_each_metal_has)": "Ga at 1.76 Å (3 O), Zn at 1.97 Å (4 O), Zn at 2.02 Å (5 O)", "from_the_defect_Å": 2.72, "in_the_perfect_film": "Ga at 1.81 Å (4 O), Zn at 1.92 Å (4 O), Zn at 1.93 Å (5 O)", "moved_from_there_Å": 0.11, "in_the_perfect_film_in_r²SCAN": {"C_Q_MHz": 3.63, "η": 0.82}, "C_Q_MHz": {"r²SCAN": -4.2, "LAK": -4.0, "HSE06": -4.34}, "η": {"r²SCAN": 0.25, "LAK": 0.22, "HSE06": 0.23}}, {"nucleus": "⁷¹Ga of atom 27", "is": "the nearest metal to an H on metal", "neighbours": "O at 1.85, 1.85 and 1.85 Å; H at 1.62 Å; nearest metal In at 2.98 Å", "from_the_defect_Å": 1.62, "in_the_perfect_film": "O at 1.80, 1.84, 1.85 and 1.86 Å; nearest metal In at 2.95 Å", "moved_from_there_Å": 0.14, "in_the_perfect_film_in_r²SCAN": {"C_Q_MHz": -13.1, "η": 0.82}, "C_Q_MHz": {"r²SCAN": -11.4, "LAK": -11.4, "HSE06": -11.9}, "η": {"r²SCAN": 0.68, "LAK": 0.68, "HSE06": 0.64}}], "other_atoms_within_4_Å": {"columns": "the atom (and its neighbours), its distance from the defect in Å, C_Q in MHz in the perfect film in r²SCAN, the same here in r²SCAN, LAK and HSE06, and η here in r²SCAN", "rows": ["Zn 63 (3 O and 1 H, was 4 O) 1.87 8.3 22.1 22.1 22.3 0.29", "Ga 21 (3 O, was 4 O) 2.41 -11.7 59.6 60.1 62.2 0.20", "O 109 (Ga2Zn) 2.76 5.14 5.25 4.84 5.49 0.09", "O 147 (InZn2) 2.83 4.00 3.48 3.17 3.69 0.47", "O 122 (InGaZn2) 2.91 3.25 3.29 3.05 3.47 0.56", "O 110 (InGa2) 3.03 5.12 5.13 4.71 5.40 0.33", "O 98 (Zn4) 3.06 1.69 2.10 1.98 2.15 0.35", "O 137 (Ga2Zn) 3.07 4.85 5.01 4.70 5.18 0.61", "O 136 (Ga2Zn) 3.07 5.29 5.09 4.73 5.31 0.62", "O 134 (Ga2Zn) 3.18 5.60 5.44 5.01 5.65 0.54", "O 76 (Ga2Zn) 3.19 5.32 5.44 5.03 5.66 0.17", "Zn 45 (4 O) 3.46 -14.1 -11.5 -11.7 -12.1 0.84", "Ga 29 (4 O) 3.47 11.0 12.7 12.6 13.1 0.79", "O 158 (GaZn3) 3.50 -2.88 -3.45 -3.28 -3.59 0.43", "Zn 39 (3 O) 3.62 53.7 53.6 54.5 53.9 0.15", "Ga 26 (4 O) 3.75 -9.4 -9.5 -9.4 -9.8 0.30", "Zn 68 (4 O) 3.90 -13.0 -14.9 -15.1 -15.6 0.40", "O 95 (Ga2Zn) 3.95 5.81 5.73 5.33 5.96 0.27", "Ga 33 (4 O) 3.99 8.0 8.1 8.1 8.5 0.96"]}, "run_times": ["r²SCAN ground state, with core levels and field gradients, in VASP, 2 runs (162 atoms): 559 to 654 s each on 16 vCPUs (AMD EPYC).", "LAK ground state, with core levels and field gradients, in VASP (162 atoms): 582 s on 16 vCPUs (AMD EPYC).", "HSE06 ground state, with core levels and field gradients, in VASP (162 atoms): 2,555 s on 16 vCPUs (Intel Xeon)."]}